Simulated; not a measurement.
{"material": "amorphous Si₈₀Ca₂₀ oxide", "family": "silicate glasses and oxynitrides", "design": {"base": "Si", "second": "Ca", "second_percent": 20, "third": null, "third_percent": 0, "fourth": null, "fourth_percent": 0, "nitrogen": 0}, "nominal_atomic_percent": {"Ca": 7.14, "O": 64.29, "Si": 28.57}, "method": "One cell of this glass, which learned potentials quenched from the melt and DFT then relaxed. One cell's values scatter about the glass's. Springs kept the hot anions from pairing. So fast a quench leaves more disorder than a real glass has, and the composition may really crystallise or unmix. VASP then calculated the cells in r²SCAN+rVV10 at one k-point, without spin. A cell counts as relaxed if no force is over 0.15 eV/Å. A learned potential proposes how the ions follow a strain or a field, and directions in which it slides are pinned. That can leave one cell's modulus a fifth too high. The moduli are Voigt's averages, an upper bound. Neighbours are counted within 1.32 times the cation's usual distance to its three nearest anions, and their means are over the cations. The mean bond length averages each kind of bond's median. The formation energy is from the elements' crystals and molecules, whose runs had their own cutoff and k-meshes, with no correction. The electrons' responses are plain r²SCAN's. The spectrum is of independent electrons on a finer mesh, with the empty bands raised by HSE06's shift. Tauc's line is fitted where α is 30,000 to 200,000 per cm, and no gap is given where it ends well below the cells' lowest transitions. The index is at 633 nm, from ε∞ in a finite field, with that spectrum's dispersion.", "check_against_measurements": {"summary": "Against measurements on dense films and bulk glasses of oxides and oxynitrides, this method's mean error, and its root-mean-square error in a change, were: density 1% low and 5% (45 cases); Young's modulus 18% low and 21% (29 cases); index 1% high and 3% (34 cases); dielectric constant κ 3% low and 37% (76 cases); Tauc gap 13% low and 23% (31 cases, and 1 with no value). Over amorphous materials of all sorts, they were 1% high and 2% for 50 bond lengths, and 1% high and 13% for 53 coordination numbers. No formation energy or thermal conductivity was compared.", "properties": {"density": {"bar": "met", "least_change_taken_as_resolved": "12%"}, "Young's modulus": {"bar": "missed, with an error in a change of 21% (23% among films), against a bar of 11% and 64% for predicting no change", "least_change_taken_as_resolved": "26%"}, "refractive index": {"bar": "missed, with an error in a change of 4.1% among films, against a bar of 3.5% and 19% for predicting no change", "least_change_taken_as_resolved": "7%"}, "dielectric constant κ": {"bar": "missed, with an error in a change of 37% (45% among films), against a bar of 15% and 90% for predicting no change", "least_change_taken_as_resolved": "57%"}, "Tauc gap": {"bar": "missed, with an error in a change of 23%, against a bar of 9% and 39% for predicting no change", "least_change_taken_as_resolved": "26%"}, "mean bond length": {"bar": "missed, with an error in a change of 2.7% among films, against a bar of 2% and 22% for predicting no change", "least_change_taken_as_resolved": "4%"}, "mean coordination number": {"bar": "missed, with an error in a change of 13% (15% among films), against a bar of 10% and 69% for predicting no change", "least_change_taken_as_resolved": "17%"}}}, "atoms_in_the_cell": {"Ca": 7, "O": 63, "Si": 28}, "density_g_per_cm3": 2.386, "youngs_modulus_gpa": 58.979, "mean_coordination": 4.429, "mean_bond_length_angstrom": 1.842, "formation_energy_ev_per_atom": -3.038, "static_dielectric_constant": 5.406, "refractive_index": 1.515, "tauc_gap_ev": 6.836, "bulk_modulus_gpa": 34.357, "shear_modulus_gpa": 24.293, "electronic_dielectric_constant": 2.268, "hse06_gap_between_levels_at_gamma_ev": 5.982, "failures": [], "structure_from_the_learned_potential": {"cubic_cell_side_angstrom": 11.356, "positions_angstrom": {"Ca": [[9.885, 1.739, 1.64], [6.892, 3.991, 2.047], [0.105, 4.755, 2.386], [8.34, 9.723, 10.599], [11.032, 0.516, 4.816], [8.752, 6.718, 1.886], [2.13, 6.874, 6.021]], "O": [[7.062, 5.695, 0.681], [2.862, 5.435, 2.497], [6.884, 0.569, 10.482], [10.03, 0.268, 6.679], [8.703, 0.315, 8.918], [0.839, 3.472, 9.781], [2.315, 4.83, 0.081], [10.007, 4.436, 5.143], [5.037, 1.381, 0.753], [0.995, 3.323, 5.417], [6.415, 10.496, 6.142], [4.994, 9.892, 8.436], [9.132, 7.709, 10.865], [6.151, 7.67, 10.421], [0.471, 7.795, 10.813], [5.285, 8.543, 4.939], [1.239, 10.315, 6.79], [3.201, 7.588, 3.967], [5.303, 4.737, 5.015], [6.639, 8.112, 1.517], [7.324, 2.847, 9.056], [10.69, 8.686, 1.773], [4.499, 6.482, 0.711], [3.607, 2.866, 5.661], [5.369, 3.598, 7.4], [6.026, 5.342, 9.18], [7.125, 9.751, 3.599], [11.147, 1.221, 9.007], [0.237, 5.616, 6.806], [0.58, 7.89, 7.687], [0.462, 3.028, 1.035], [10.889, 10.061, 8.745], [0.915, 6.383, 3.901], [10.776, 3.308, 7.517], [7.468, 5.735, 6.169], [3.257, 8.939, 6.669], [1.85, 2.297, 7.652], [10.671, 6.095, 9.313], [3.956, 0.1, 6.698], [9.248, 4.238, 2.607], [1.891, 7.722, 1.701], [7.848, 8.324, 5.654], [3.344, 5.287, 6.717], [2.743, 2.294, 11.225], [4.532, 3.883, 1.105], [6.203, 0.833, 7.987], [9.663, 10.937, 0.511], [10.557, 5.884, 0.719], [4.949, 3.073, 10.0], [6.625, 10.675, 1.224], [6.903, 7.54, 7.964], [7.572, 3.627, 4.529], [4.298, 7.412, 8.628], [0.943, 10.105, 0.724], [2.324, 9.332, 9.0], [3.012, 10.136, 4.503], [9.757, 2.084, 3.935], [7.116, 5.944, 3.473], [10.928, 11.3, 2.728], [1.939, 0.835, 5.433], [7.565, 1.906, 1.361], [4.657, 9.461, 2.605], [9.439, 7.125, 7.26]], "Si": [[2.666, 10.696, 6.007], [1.507, 3.376, 11.245], [4.297, 2.618, 0.045], [5.387, 11.002, 7.295], [7.919, 7.152, 6.764], [2.145, 6.815, 3.014], [3.715, 8.881, 8.221], [6.577, 0.866, 0.694], [2.163, 2.318, 6.052], [10.474, 6.83, 10.78], [5.928, 3.741, 8.886], [3.557, 5.21, 1.053], [5.818, 6.942, 9.005], [9.142, 3.529, 4.071], [0.492, 2.572, 8.508], [7.335, 1.21, 9.064], [11.175, 4.151, 6.2], [10.206, 0.148, 8.216], [0.917, 9.436, 8.138], [6.235, 9.508, 2.255], [6.074, 6.909, 0.507], [10.813, 10.36, 1.471], [6.859, 5.111, 4.793], [4.369, 4.197, 6.242], [6.701, 9.298, 5.107], [10.859, 6.665, 7.837], [0.753, 8.499, 0.87], [4.02, 8.977, 4.024]]}}, "structure_relaxed_by_dft": {"cubic_cell_side_angstrom": 11.304, "positions_angstrom": {"Ca": [[9.779, 1.8, 1.613], [6.76, 3.956, 2.102], [0.11, 4.679, 2.481], [8.333, 9.679, 10.539], [10.965, 0.442, 4.739], [8.707, 6.638, 1.896], [2.12, 6.835, 6.021]], "O": [[7.007, 5.628, 0.709], [2.731, 5.391, 2.422], [6.939, 0.609, 10.451], [9.958, 0.047, 6.578], [8.665, 0.311, 8.813], [0.727, 3.447, 9.679], [2.289, 4.825, 11.266], [9.984, 4.445, 5.03], [4.947, 1.314, 0.664], [1.018, 3.333, 5.319], [6.423, 10.488, 6.155], [4.98, 9.856, 8.427], [9.113, 7.656, 10.89], [6.142, 7.642, 10.414], [0.512, 7.735, 10.781], [5.273, 8.529, 4.974], [1.243, 10.279, 6.858], [3.244, 7.471, 3.967], [5.258, 4.791, 4.988], [6.588, 8.038, 1.574], [7.345, 2.872, 8.99], [10.712, 8.772, 1.757], [4.454, 6.442, 0.722], [3.621, 2.837, 5.564], [5.371, 3.595, 7.334], [6.048, 5.335, 9.128], [7.083, 9.752, 3.593], [11.136, 1.137, 8.843], [0.232, 5.558, 6.794], [0.623, 7.811, 7.708], [0.447, 3.058, 1.011], [10.806, 9.942, 8.757], [0.886, 6.403, 3.908], [10.69, 3.213, 7.371], [7.437, 5.735, 6.195], [3.235, 8.885, 6.685], [1.865, 2.334, 7.572], [10.617, 6.028, 9.321], [3.939, 0.098, 6.658], [9.151, 4.136, 2.56], [1.934, 7.79, 1.736], [7.853, 8.32, 5.638], [3.276, 5.208, 6.706], [2.676, 2.287, 11.052], [4.435, 3.826, 1.085], [6.133, 0.875, 8.002], [9.641, 10.964, 0.448], [10.57, 5.861, 0.804], [4.952, 3.072, 9.931], [6.565, 10.587, 1.181], [6.905, 7.578, 7.963], [7.507, 3.619, 4.565], [4.295, 7.365, 8.616], [0.996, 10.117, 0.585], [2.331, 9.28, 9.04], [2.927, 10.016, 4.514], [9.653, 2.027, 3.965], [7.128, 5.948, 3.496], [11.012, 0.106, 2.595], [1.906, 0.809, 5.404], [7.427, 1.886, 1.445], [4.616, 9.417, 2.63], [9.428, 7.11, 7.261]], "Si": [[2.635, 10.626, 6.015], [1.449, 3.382, 11.122], [4.231, 2.583, 11.287], [5.363, 10.974, 7.289], [7.91, 7.158, 6.762], [2.119, 6.804, 3.001], [3.707, 8.837, 8.236], [6.504, 0.844, 0.69], [2.168, 2.309, 5.969], [10.458, 6.777, 10.79], [5.934, 3.74, 8.821], [3.484, 5.174, 0.999], [5.825, 6.931, 8.985], [9.056, 3.482, 4.053], [0.473, 2.531, 8.395], [7.331, 1.233, 9.012], [11.125, 4.126, 6.112], [10.152, 0.055, 8.121], [0.922, 9.361, 8.182], [6.191, 9.459, 2.259], [6.035, 6.86, 0.538], [10.845, 10.428, 1.371], [6.829, 5.123, 4.813], [4.343, 4.174, 6.194], [6.693, 9.294, 5.111], [10.828, 6.603, 7.848], [0.804, 8.523, 0.849], [3.996, 8.902, 4.044]]}}, "run_times": ["melt and quench on the learned potential PET-MAD-S 1.6 (with VASP's single points, to correct its pressure), 6 runs (98 to 101 atoms): 5,686 to 7,205 s each on 4 vCPUs (AMD EPYC, Intel Xeon).", "r²SCAN+rVV10 relaxation in VASP, 6 runs (98 to 101 atoms): 302 to 748 s each on 16 vCPUs (AMD EPYC).", "r²SCAN response to a field in VASP, 4 runs (98 to 101 atoms): 1,607 to 2,098 s each on 16 vCPUs (AMD EPYC).", "r²SCAN+rVV10 force constants in VASP, 4 runs (98 to 101 atoms): 427 to 786 s each on 16 vCPUs (AMD EPYC, Intel Xeon).", "r²SCAN+rVV10 elastic constants in VASP, 6 runs (98 to 101 atoms): 879 to 1,283 s each on 16 vCPUs (AMD EPYC).", "HSE06 levels in VASP, 4 runs (98 to 101 atoms): 135 to 197 s each on 16 vCPUs (AMD EPYC, Intel Xeon).", "r²SCAN optical spectrum in VASP, 4 runs (98 to 101 atoms): 408 to 757 s each on 16 vCPUs (AMD EPYC, Intel Xeon).", "r²SCAN response to a field in VASP (again, by damped steps, as the Born charges had missed their sum rule) (98 atoms): 1,934 s on 16 vCPUs (AMD EPYC)."]}